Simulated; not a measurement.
{"film": "amorphous In–Ga–Zn oxide (In:Ga:Zn = 2:3:1)", "defect": "one added H", "method": "Plane-wave PAW DFT in VASP 6.6.1, with the potentials In_d, Ga_d_GW, Zn, O and H, at 450 eV, in a periodic amorphous cell of about 72 metal atoms, made self-consistent at the one k-point (¼, ¼, ¼). Each run begins with a rough one in PBEsol, which in a charged cell gives a BRMIX warning, as it starts from neutral atoms. Every run is a single point at a structure that r²SCAN relaxed in our DFT code, in a cell that a learned potential had quenched. A defect's structure is a minimum from a search about one site. It needn't be the lowest there, nor its charge the stable one. The cell has one defect for about 100 O, and a uniform background cancels any charge. Its O are matched to the perfect film's by the least movement, which also names any vacant site, and a distance from the defect is from the nearest of that site and its H. r²SCAN and LAK are meta-GGAs, and HSE06 is a screened hybrid. A shift is a core electron's binding energy, as XPS sees it, less its element's mean in the perfect cell. An initial-state shift has no hole, and is that of the depth of r²SCAN's 1s level, for the metals too. A shift with the hole comes from the cost in total energy of taking an electron from one atom's O 1s, In 3d, Ga 2p or Zn 2p shell and out of the cell, while the valence electrons relax, without spin, and the atoms and the other core electrons are held. That cost less the 1s level's depth is set against its mean over eight O, or two atoms of that metal, drawn at random from the perfect cell, and the difference is added to the initial-state shift. A defect's cell is aligned with the perfect one on the levels of the half of the atoms that lie furthest from the defect. The atoms described are any hydroxyl's O, the nearest metal to any H on metal and, where electrons are trapped, the nearby metal or pair of metals whose spheres gain most s electrons in r²SCAN. Beside an H, those must also match the metals that hold the electrons in our DFT code. If that leaves no O or no metal, the most changed one is added, which is that within 4 Å whose 1s level the defect moves most, up or down. In, Ga and Zn count as bonded to O within 2.65, 2.35 and 2.5 Å, and to H within 2.45, 2.2 and 2.25, and H to O within 1.3.", "film's_making": "The film is modelled by 8 cubic, periodic and stoichiometric cells of 174 atoms, with no surface and no hydrogen of their own. A learned potential cooled each from a melt, at 10 K/ps from 1,900 to 700 K, at no pressure. r²SCAN relaxed the cells to zero pressure, though a cube keeps a shear stress of about 1 GPa, and aged them: it put a vacancy (neutral, and +2) or a proton at each O, or a hydride beside each metal atom, relaxed, undid that and relaxed again, and kept any form that was over 0.04 eV lower with no O–O or metal–metal bond. A wider search can still find lower ones. A sputtered or ALD film isn't made so, and its structure may differ.", "known_errors": "An initial-state shift can have the wrong sign beside a defect: in our first 450 or so defects, r²SCAN's hole added 0.4 to 1.0 eV at a hydroxyl, and took 0.3 to 1.0 eV from a metal with trapped electrons, 0.2 ± 0.1 from a hydride's metal and 0.1 ± 0.2 from an O beside a vacancy. Beside a charged defect that was alone, with no free carriers, the shifts would be roughly 0.2 eV higher for each positive charge and lower for each negative one, which can be 100% of them, and that isn't added. The few drawn atoms leave the zero of the shifts with a hole unsure by about 0.04 eV, or 8% of a shift of 0.5 eV. In five defects' cells, a cutoff of 600 eV or four k-points moved r²SCAN's shifts by at most 0.01 eV, or 2% of their mean size. Between gases, such shifts were within about 5% of those of PySCF with all electrons, though each metal had only two or three gases. No larger cell was tried, and no second code has repeated a film.", "lab_check": "Against hydroxyls' measured O 1s shifts in eight crystalline hydroxides and oxyhydroxides, r²SCAN's were 14% (0.16 eV) off on average, mostly too small, which passes our bar of 25%. LAK's and HSE06's were 12% off. In amorphous InGaZnO₄, ZnGa₂O₄ and ZnAl₂O₄, seven separations of O 1s from a metal's line, less the same in that metal's own oxide, were 92% (0.23 eV) off in r²SCAN, which misses that bar, though the sources themselves scatter by 0.1 to 0.3 eV. The shifts of metal–metal bonds in GaSe and InSe had the right sign and were 33% too small, but are too few for a test. No shift at a vacancy or a hydride was checked.", "series": "XPS shifts: added H atoms in amorphous In–Ga–Zn oxide (In:Ga:Zn = 2:3:1)", "cell": {"name": "cell 4, site 146", "atoms_with_no_defect": "In24 Ga36 Zn12 O102", "side_Å": 13.04, "film's_density_g/cm³": 5.81}, "charge": "−1", "hydrogen_is": "H on metal", "atoms_within_4_Å_of_the_defect_or_described_below,_by_their_numbers_in_this_cell,_xyz_in_Å": "H 174: 0.00 0.00 0.00; Ga 59: 0.31 -1.08 1.03; Ga 28: 1.99 1.10 -0.78; O 110: -1.27 1.02 -1.97; O 142: 2.17 0.91 1.03; O 173: 1.97 -0.49 -1.70; O 146: -1.25 -1.21 2.10; O 78: -2.45 1.11 0.58; Ga 46: -1.53 2.31 -0.61; O 144: 0.77 -2.75 0.26; O 103: -2.47 -1.50 -0.45; O 79: 1.05 2.57 -1.22; Ga 33: -2.48 -0.37 -1.85; O 112: 1.34 -1.12 2.60; O 88: -0.07 -2.09 -2.54; Ga 47: -3.00 -0.59 1.25; Ga 56: 1.62 2.15 2.30; O 130: -0.85 3.41 0.71; Ga 25: 1.17 -0.88 -3.35; O 161: 0.01 1.96 3.17; Ga 32: -0.03 -3.50 -1.32; In 17: -1.13 0.32 3.65", "about_this_form": ["This form came from a search for H on metal, which usually isn't the lowest at this charge: in r²SCAN a hydroxyl beside a metal–metal bond is often lower.", "The film doesn't go back once this defect is undone, so its changes include a lasting rearrangement."], "atoms": [{"line": "O 1s of atom 142", "is": "the most changed O within 4 Å", "neighbours_(and_how_many_O_each_metal_has)": "Ga at 1.84 Å (4 O), Ga at 1.85 Å (4 O), In at 2.25 Å (6 O)", "from_the_defect_Å": 2.57, "in_the_perfect_film": "Ga at 1.87 Å (4 O), Ga at 1.89 Å (4 O), Ga at 1.95 Å (5 O)", "moved_from_there_Å": 1.07, "initial-state_shift_in_r²SCAN_eV": -0.31, "of_which_the_change_from_the_perfect_film_eV": -1.06, "shift_with_the_hole_eV": {"r²SCAN": -0.2, "LAK": -0.2, "HSE06": -0.22}}, {"line": "Ga 2p of atom 59", "is": "the nearest metal to an H on metal", "neighbours": "O at 1.88, 1.90 and 1.90 Å; H at 1.53 Å; nearest metal Ga at 3.06 Å", "from_the_defect_Å": 1.53, "in_the_perfect_film": "O at 1.84, 1.86, 1.86 and 1.87 Å; nearest metal Ga at 3.02 Å", "moved_from_there_Å": 0.22, "initial-state_shift_in_r²SCAN_eV": 0.04, "of_which_the_change_from_the_perfect_film_eV": -0.5, "shift_with_the_hole_eV": {"r²SCAN": -0.02, "LAK": -0.05, "HSE06": -0.09}}], "other_atoms_within_4_Å": {"columns": "the atom (and its neighbours), its distance from the defect in Å, its initial-state shift in r²SCAN, and the change in that from the perfect film, in eV", "rows": ["Ga 28 (4 O) 2.40 -0.37 -0.61", "O 110 (Ga3) 2.55 -0.23 -0.10", "O 173 (InGa2) 2.65 -0.25 -0.02", "O 146 (In2Ga2) 2.73 0.31 -0.37", "O 78 (Ga3) 2.75 -1.03 -0.12", "Ga 46 (5 O) 2.84 -0.18 0.01", "O 144 (Ga3) 2.87 0.44 -0.34", "O 103 (InGa2) 2.93 -0.50 0.04", "O 79 (Ga2, was Ga3) 3.03 -0.43 -0.64", "Ga 33 (4 O) 3.11 -0.17 -0.10", "O 112 (InGaZn) 3.14 -0.22 -0.07", "O 88 (InGa2) 3.30 0.11 0.13", "Ga 47 (6 O) 3.31 -0.33 0.01", "Ga 56 (4 O, was 5 O) 3.54 -0.06 -0.16", "O 130 (InGa2, was Ga3) 3.59 -0.33 0.05", "Ga 25 (5 O) 3.66 0.18 0.24", "O 161 (In2Ga) 3.72 0.26 0.24", "Ga 32 (4 O) 3.74 0.34 0.00", "In 17 (5 O) 3.84 0.36 0.08"]}, "initial-state_shifts_in_r²SCAN_of_the_cell's_102_O": {"mean_change_from_the_perfect_film_of_the_12_within_4_Å_eV": -0.19, "greatest_eV": {"here": 1.04, "at_the_same_sites_in_the_perfect_film": 1.05}, "number_over_+0.8_eV": {"here": 1, "at_the_same_sites_in_the_perfect_film": 1}}, "rough_addition_to_the_shifts_beside_the_defect_if_it_were_alone,_with_no_background_or_free_carriers,_as_a_point_charge_in_the_film's_calculated_static_permittivity_eV": -0.2, "mean_seconds_for_one_hole_on_16_vCPUs,_with_the_last_two_starting_from_r²SCAN's_orbitals": {"the start in PBEsol": 196, "r²SCAN": 292, "LAK": 393, "HSE06": 2378}, "run_times": ["r²SCAN ground state, with core levels and field gradients, in VASP, 2 runs (174 to 175 atoms): 665 to 916 s each on 16 vCPUs (AMD EPYC, Intel Xeon).", "single points with a core hole in r²SCAN, then LAK, then HSE06, in VASP, 2 runs (175 atoms): 3,157 to 3,363 s each on 16 vCPUs (AMD EPYC).", "LAK ground state, with core levels and field gradients, in VASP (175 atoms): 727 s on 16 vCPUs (Intel Xeon).", "HSE06 ground state, with core levels and field gradients, in VASP (175 atoms): 4,029 s on 16 vCPUs (Intel Xeon)."]}